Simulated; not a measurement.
{"formula": "Y2NpO6", "space_group": "Immm", "property": "electric field gradients and quadrupole couplings", "method": {"name": "r²SCAN+U (U = 1 eV on Np)", "program": "dft", "known_error": "In our tests on 74 crystals, none a known magnet or with a U, 83 quadrupole couplings lay typically 10% from the measured ones, but small ones can be far off, and in four salts with nearly degenerate d orbitals Fe's Mössbauer splittings were mostly 1.6 to 3 times too large."}, "notes": ["The gradients are for atoms at rest. Vzz is the tensor's principal value of largest size. A coupling is the size of eQVzz/h, for the isotope's tabulated quadrupole moment Q (Stone, IAEA, INDC(NDS)-0833, 2021). A site's number counts its element's sites in the structure's order.", "Spin–orbit coupling is left out, which can move the gradients at and beside Np. In our tests it moved some heavy elements' by next to nothing, and Bi's in Bi₂Se₃ by over half.", "The gradients are those of the magnetic state, whose order, uneven filling of the orbitals or slight distortion can give a site a gradient or an asymmetry that the structure's symmetry forbids. Where it makes a site's atoms differ, the largest is given. An NQR line leaves out the hyperfine field of that order, which would split it.", "The remaining notes are on the crystal's structure and ground state.", "The ground state's moments on neptunium are the spins alone, without the orbital moments that spin–orbit coupling brings. The real moments on neptunium, and their order, may be quite different, or they may vanish.", "With spin–orbit coupling a gap in r²SCAN+U is usually too narrow, so it needn't be nearer the real one than the gap without.", "r²SCAN+U can choose the wrong magnetic order, or give one to a crystal that really has none."], "caution": "The crystal's structure or ground state is in some doubt; see the notes after the results.", "values": {"sites": {"Y": {"Vzz_1e21_V_per_m2": 3.14, "asymmetry": 0.63}, "Np": {"Vzz_1e21_V_per_m2": null}, "O1": {"Vzz_1e21_V_per_m2": 2.79, "asymmetry": 0.71, "Vzz_axis": "along a", "isotope": "17O", "quadrupole_coupling_size_MHz": 1.73, "highest_NQR_line_MHz": 0.479}, "O2": {"Vzz_1e21_V_per_m2": 3.8, "asymmetry": 0.17, "Vzz_axis": "towards a neighbouring Np", "isotope": "17O", "quadrupole_coupling_size_MHz": 2.35, "highest_NQR_line_MHz": 0.701}}}, "structure": {"cell": {"a": 3.885, "b": 5.302, "c": 10.911}, "sites": [["Y", "4i", 0, 0, 0.3364], ["Np", "2a", 0, 0, 0], ["O", "4h", 0, 0.2685, 0.5], ["O", "8l", 0, 0.2418, 0.1555]], "relaxed_in": "r²SCAN+U (U = 1 eV on Np)", "starting_structure": "a calculated one, made by putting other elements into a structure from the Materials Project or the Crystallography Open Database and relaxing it with the learned potential PET-OMat"}, "ground_state": {"method": "r²SCAN+U", "program": "dft", "energy_above_hull_meV_per_atom": 8, "magnetic_order": "antiferromagnetic", "kind_of_order_is_decided_in_this_method": false}, "notes_on_the_results": {"notes": ["In 10²¹ V/m², Vzz comes out as −20.8 (asymmetry 0.48) at Np. That isn't given as a value, since the f shell may be partly filled, and this calculation can't be relied on for which of its orbitals are filled.", "By Löwdin's projections, O1's p orbital along the axis of Vzz holds 1.56 electrons, and the two across it 1.64 each on average; O2's p orbital along the axis of Vzz holds 1.53 electrons, and the two across it 1.66 each on average. These counts move charge from anions to cations, so they compare only between sites with like neighbours, and to about 0.03 electron. In our tests an imbalance of under 0.2 electron followed the gradient poorly.", "The remaining notes are on the crystal's structure and ground state.", "The magnetic order is undecided, since the lowest states are too close to rank with confidence.", "The gap depends on the order: in r²SCAN+U and on the same k-points, another state, with a net moment of 1.0 μB per formula unit, has a gap that is 0.10 eV narrower.", "The electrons with a U may settle in several states, and this is the lowest that a search found in this cell."]}, "run_times": {"this_property": ["r²SCAN+U single point with electric field gradients (18 atoms, 240 k-points, spin-polarised): 32 s on 16 vCPUs (Intel Xeon).", "r²SCAN+U single point (18 atoms, 240 k-points, spin-polarised): 32 s on 16 vCPUs (Intel Xeon).", "Together these used 17 vCPU-minutes."]}}